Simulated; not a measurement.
{"material": "amorphous Sc₀.₈Ho₀.₂O₁.₀₉N₀.₂₇ on monolayer WSe₂", "family": "amorphous insulators on monolayer channels", "design": {"channel": "WSe2", "host": "Sc", "guest": "Ho", "share": 0.2, "nitrogen": 0.2}, "what": "one periodic stack of amorphous Sc₀.₈Ho₀.₂O₁.₀₉N₀.₂₇ and monolayer WSe₂, with two interfaces", "formula": "Ho11Sc43W12H8N16O61Se24", "method": "A stack is periodic, with one perfect trigonal prismatic sheet of 12 formula units between the two faces of a film of the insulator. The film was melted and quenched alone by the learned potential PET-MAD, with every mass set to 25 u, and four hydrogens on each face, which extra anions balance (two H₂O in an oxide). Restraints kept it within 21 Å, the anions apart, and each hydrogen on an anion near its face. That potential, with D3's dispersion, laid the sheet on the film and set the stack's height. Then r²SCAN+rVV10 relaxed its atoms for up to about eight steps at Γ, and r²SCAN at one other k-point lined up the sheet and the film's middle by the potentials at their atoms. The insulator's edges are medians over 6 cells of the glass alone, which PET-MAD quenched and r²SCAN relaxed. They are from PBE0 with 1/ε∞ of exact exchange, in one snapshot of PET-MAD's zero-point and 300 K vibrations. The sheet is cut from the 2H crystal, as r²SCAN+rVV10 relaxes that. Its edges are the free sheet's in HSE06, each moved as spin–orbit coupling moves r²SCAN's. The code is our DFT code, but for the crystal, the spin–orbit shifts and the glass's ε∞, which are VASP's.", "check_against_measurements": {"summary": "This method failed its check, against 20 barriers for holes by photoemission on MoS₂ and WS₂ of one or more layers. A change of insulator was 1.31 eV off (root mean square), where 0.5 was allowed and predicting no change gives 1.28. The values were 1.0 eV off, and the worst, one each of TiO₂ and ZnO, 2.5 eV. Three changes of channel on silica were 0.95 eV off, against 0.57. Six conduction edges by internal photoemission were from 0.4 eV too low to 1.4 eV too high. These figures are from before hydrogen was tethered to the anions in the melt. The channel's gap, which the barrier for electrons subtracts, is unchecked, as are the density, the permittivity and the bonds.", "properties": {}}, "known_limit": "Where our DFT code holds a lanthanide's 4f shell in the core, it uses pslibrary's PAW files with an added f projector. That projector was set by agreement with VASP, so a repeat in VASP isn't wholly independent.", "caveats": ["The barriers rest on the dipoles of the film's faces, which the potential and the assumed amount of hydrogen set, and the standard errors leave that out. The potential feels no long-range field, and nothing keeps a film unpolarised. So a stack's barriers are for the film's middle, between faces whose own can differ by 2 eV. An insulator that is grown on a sheet may meet it quite differently, and its screening of the sheet's gap isn't included.", "A stack has a gap if r²SCAN gives it over 0.3 eV at its one k-point. The others are averaged in, and the mean is unsound if they are the majority.", "The learned potential treated Ho as Y. DFT has Ho with its 4f shell in the core, so the edges leave out any 4f levels.", "By our own rule, a cell is partly crystallised if its cations' strongest Bragg peak is over half a perfect crystal's. Glassy ones have 0.15 to 0.4 of it, and some lie between.", "The hybrid's gaps of these glasses can miss those of real films by about 2 eV either way. Silica's is 9.9 eV against a measured 8.9 (Afanas'ev and Stesmans, 2000).", "The quick quench leaves defects in some films, such as molecules of water, or silicon with under four anions."], "this_stack": {"electron_barrier_ev": 2.344, "hole_barrier_ev": 0.339, "r2scan_gap_at_one_k_point_ev": 0.938}, "mean_of_all_stacks": {"electron_barrier_ev": 2.282, "hole_barrier_ev": 0.401, "percent_with_a_gap": 100.0}, "partly_crystallised": false, "strongest_bragg_peak_of_the_cations": 0.25, "closest_pair_across_without_hydrogen": {"atoms": "Se–N", "angstrom": 2.86}, "hydrogens_on_no_anion": 0, "oxygens_with_two_or_more_hydrogens": 0, "quench_ps": 14.7, "structure_from_learned_potential": {"lattice_angstrom": [[11.424, 0.0, 0.0], [-5.712, 9.894, 0.0], [0.0, 0.0, 24.116]], "sites_fractional": [["W", 0.1923, 0.681, 0.0703], ["Se", 0.8579, 0.3461, 0.0002], ["Se", 0.8589, 0.3469, 0.1379], ["W", 0.3569, 0.0129, 0.0708], ["Se", 0.0262, 0.6816, 0.0018], ["Se", 0.024, 0.6787, 0.1392], ["W", 0.1925, 0.18, 0.07], ["Se", 0.8592, 0.8502, 0.0033], ["Se", 0.8588, 0.848, 0.1388], ["W", 0.3564, 0.512, 0.0692], ["Se", 0.0247, 0.1796, 0.001], ["Se", 0.0271, 0.1827, 0.1386], ["W", 0.5237, 0.8476, 0.0704], ["Se", 0.1917, 0.5148, 0.9999], ["Se", 0.1915, 0.5135, 0.1391], ["W", 0.5243, 0.3462, 0.0691], ["Se", 0.1912, 0.0127, 0.0011], ["Se", 0.1917, 0.0145, 0.1403], ["W", 0.6921, 0.6802, 0.0703], ["Se", 0.3576, 0.3459, 0.9999], ["Se", 0.3601, 0.3474, 0.138], ["W", 0.8579, 0.0156, 0.071], ["Se", 0.5258, 0.6805, 0.0018], ["Se", 0.5233, 0.6783, 0.1378], ["W", 0.6922, 0.1796, 0.0695], ["Se", 0.3579, 0.848, 0.0014], ["Se", 0.3574, 0.8467, 0.1401], ["W", 0.8586, 0.5131, 0.0693], ["Se", 0.5237, 0.178, 0.0009], ["Se", 0.5264, 0.1809, 0.1377], ["W", 0.0265, 0.848, 0.0711], ["Se", 0.691, 0.5137, 0.0009], ["Se", 0.6915, 0.5123, 0.1381], ["W", 0.0257, 0.348, 0.0695], ["Se", 0.6908, 0.0121, 0.0009], ["Se", 0.6907, 0.0136, 0.1393], ["N", 0.0377, 0.9159, 0.6765], ["Sc", 0.6737, 0.5109, 0.7279], ["O", 0.3856, 0.7124, 0.644], ["Sc", 0.2264, 0.4501, 0.7258], ["Ho", 0.8352, 0.2086, 0.5739], ["O", 0.9917, 0.4465, 0.5863], ["Sc", 0.4172, 0.8345, 0.7135], ["Sc", 0.8681, 0.3255, 0.3174], ["O", 0.1725, 0.1174, 0.3112], ["Sc", 0.9438, 0.4938, 0.5102], ["O", 0.053, 0.4005, 0.4755], ["O", 0.8349, 0.5977, 0.5329], ["Sc", 0.9146, 0.6118, 0.8298], ["N", 0.4228, 0.778, 0.8869], ["Sc", 0.6919, 0.4191, 0.5802], ["Sc", 0.6292, 0.4104, 0.3947], ["Ho", 0.0387, 0.064, 0.5237], ["O", 0.7344, 0.2842, 0.6264], ["Sc", 0.5276, 0.6508, 0.7798], ["N", 0.2286, 0.6437, 0.5407], ["O", 0.3232, 0.455, 0.5017], ["O", 0.0836, 0.5954, 0.8365], ["N", 0.8054, 0.6026, 0.3803], ["O", 0.0783, 0.8644, 0.3816], ["Sc", 0.3687, 0.2902, 0.5732], ["Sc", 0.6942, 0.9257, 0.4931], ["Ho", 0.8804, 0.8396, 0.7452], ["Sc", 0.7705, 0.5834, 0.2916], ["N", 0.7475, 0.3066, 0.5084], ["O", 0.3908, 0.665, 0.2714], ["Sc", 0.4831, 0.5598, 0.2562], ["N", 0.7072, 0.2844, 0.3728], ["Sc", 0.6539, 0.6901, 0.3805], ["O", 0.3373, 0.9354, 0.4624], ["O", 0.2973, 0.4171, 0.6145], ["O", 0.2245, 0.8035, 0.691], ["O", 0.5476, 0.4832, 0.5676], ["O", 0.9667, 0.7295, 0.2888], ["N", 0.6833, 0.1168, 0.8258], ["O", 0.8343, 0.8642, 0.362], ["Sc", 0.3634, 0.2632, 0.735], ["Sc", 0.1311, 0.6553, 0.7561], ["O", 0.6947, 0.6936, 0.2482], ["O", 0.7198, 0.7662, 0.672], ["O", 0.0862, 0.7633, 0.593], ["O", 0.8845, 0.1813, 0.3734], ["Sc", 0.0466, 0.2576, 0.4237], ["Sc", 0.4255, 0.7924, 0.563], ["O", 0.3467, 0.0943, 0.6927], ["Ho", 0.0473, 0.1167, 0.655], ["O", 0.355, 0.9089, 0.7827], ["Sc", 0.0008, 0.9118, 0.3151], ["O", 0.1945, 0.1076, 0.5915], ["O", 0.4689, 0.5565, 0.8525], ["O", 0.7255, 0.4402, 0.8559], ["O", 0.7892, 0.4186, 0.2633], ["O", 0.8709, 0.1053, 0.4824], ["O", 0.6374, 0.9948, 0.5613], ["Sc", 0.2165, 0.9545, 0.7548], ["Sc", 0.4352, 0.8588, 0.4158], ["O", 0.5419, 0.5077, 0.4372], ["O", 0.0425, 0.6566, 0.4566], ["O", 0.0375, 0.7841, 0.7807], ["O", 0.4126, 0.9474, 0.3451], ["O", 0.5758, 0.7404, 0.5702], ["O", 0.6061, 0.0241, 0.4506], ["N", 0.7735, 0.534, 0.6531], ["O", 0.9094, 0.0404, 0.7665], ["O", 0.2309, 0.4052, 0.3934], ["O", 0.2819, 0.6758, 0.3879], ["Sc", 0.1629, 0.6495, 0.6281], ["Sc", 0.5039, 0.9258, 0.831], ["O", 0.5871, 0.8334, 0.3574], ["Sc", 0.2133, 0.9551, 0.6322], ["N", 0.8514, 0.7124, 0.8916], ["Ho", 0.8853, 0.7411, 0.6131], ["O", 0.9214, 0.0201, 0.2716], ["Sc", 0.1004, 0.1863, 0.7912], ["Sc", 0.1654, 0.4242, 0.5618], ["Sc", 0.3722, 0.285, 0.3104], ["O", 0.2404, 0.123, 0.7946], ["Sc", 0.015, 0.6649, 0.3653], ["N", 0.465, 0.4884, 0.7228], ["Ho", 0.4982, 0.1066, 0.5217], ["N", 0.4257, 0.2355, 0.3833], ["N", 0.7128, 0.6534, 0.7908], ["O", 0.467, 0.206, 0.2662], ["O", 0.5689, 0.0053, 0.6844], ["Sc", 0.568, 0.178, 0.6748], ["O", 0.3803, 0.2162, 0.4985], ["Sc", 0.7877, 0.001, 0.3298], ["Sc", 0.5385, 0.6073, 0.5059], ["O", 0.1473, 0.1655, 0.4454], ["Sc", 0.3512, 0.3392, 0.4406], ["Sc", 0.8781, 0.4242, 0.6815], ["Sc", 0.5418, 0.145, 0.3308], ["Sc", 0.4862, 0.8596, 0.296], ["Sc", 0.7428, 0.0624, 0.7404], ["O", 0.8355, 0.0816, 0.6569], ["O", 0.2939, 0.3847, 0.2657], ["Sc", 0.6477, 0.5619, 0.8667], ["O", 0.028, 0.3204, 0.279], ["Ho", 0.264, 0.5711, 0.8569], ["O", 0.0826, 0.9088, 0.4944], ["O", 0.5802, 0.8576, 0.7667], ["Sc", 0.7622, 0.2075, 0.438], ["Sc", 0.1821, 0.8029, 0.516], ["Sc", 0.2512, 0.5704, 0.4574], ["O", 0.5685, 0.3022, 0.7435], ["O", 0.3515, 0.9283, 0.5727], ["O", 0.8554, 0.9112, 0.5688], ["O", 0.5013, 0.2327, 0.5985], ["N", 0.0893, 0.5147, 0.6951], ["O", 0.464, 0.7463, 0.4775], ["O", 0.0393, 0.2268, 0.5752], ["N", 0.6551, 0.0569, 0.2837], ["Sc", 0.712, 0.3039, 0.7969], ["Ho", 0.2086, 0.5068, 0.319], ["Sc", 0.0902, 0.1985, 0.2588], ["Ho", 0.2423, 0.0378, 0.4193], ["O", 0.7688, 0.2461, 0.7267], ["O", 0.0187, 0.4986, 0.3446], ["O", 0.317, 0.6427, 0.7674], ["Ho", 0.8951, 0.7392, 0.4588], ["O", 0.8543, 0.4964, 0.759], ["N", 0.1805, 0.2546, 0.7169], ["Sc", 0.7138, 0.9047, 0.6212], ["O", 0.7102, 0.7625, 0.4636], ["N", 0.5576, 0.5006, 0.3204], ["O", 0.1621, 0.3782, 0.8077], ["Ho", 0.4967, 0.5838, 0.6383], ["H", 0.4972, 0.2151, 0.2283], ["H", 0.7497, 0.7615, 0.2209], ["H", 0.6871, 0.085, 0.2438], ["H", 0.8245, 0.4293, 0.2261], ["H", 0.8931, 0.712, 0.9288], ["H", 0.7459, 0.1267, 0.8582], ["H", 0.8816, 0.8108, 0.8837], ["H", 0.493, 0.7684, 0.9096]]}, "structure_after_r2scan": {"lattice_angstrom": [[11.424, 0.0, 0.0], [-5.712, 9.894, 0.0], [0.0, 0.0, 24.116]], "sites_fractional": [["W", 0.235, 0.7111, 0.0686], ["Se", 0.8991, 0.3757, 0.9992], ["Se", 0.8996, 0.375, 0.138], ["W", 0.3986, 0.0404, 0.0703], ["Se", 0.0665, 0.7104, 0.0002], ["Se", 0.0668, 0.7086, 0.1386], ["W", 0.2337, 0.209, 0.0701], ["Se", 0.8996, 0.8776, 0.0013], ["Se", 0.8987, 0.8751, 0.1397], ["W", 0.3977, 0.5414, 0.0682], ["Se", 0.0659, 0.2077, 0.0008], ["Se", 0.0654, 0.2093, 0.1381], ["W", 0.5626, 0.8762, 0.0686], ["Se", 0.2322, 0.5429, 0.9985], ["Se", 0.2323, 0.5432, 0.1379], ["W", 0.5659, 0.3756, 0.0697], ["Se", 0.2327, 0.0422, 0.0007], ["Se", 0.2329, 0.0421, 0.1399], ["W", 0.733, 0.7096, 0.0697], ["Se", 0.399, 0.374, 0.9999], ["Se", 0.4015, 0.378, 0.1388], ["W", 0.8974, 0.0409, 0.0702], ["Se", 0.5666, 0.7096, 0.9998], ["Se", 0.5632, 0.7086, 0.1374], ["W", 0.733, 0.209, 0.0688], ["Se", 0.3987, 0.8759, 0.9981], ["Se", 0.3985, 0.8747, 0.1397], ["W", 0.8993, 0.5417, 0.0692], ["Se", 0.5647, 0.2079, 0.0001], ["Se", 0.5674, 0.2088, 0.1381], ["W", 0.066, 0.8765, 0.0702], ["Se", 0.7305, 0.5409, 0.0009], ["Se", 0.7333, 0.5431, 0.1388], ["W", 0.0659, 0.3766, 0.0689], ["Se", 0.7322, 0.0419, 0.9996], ["Se", 0.7305, 0.0416, 0.1385], ["N", 0.0321, 0.9078, 0.6785], ["Sc", 0.6608, 0.4982, 0.728], ["O", 0.3714, 0.6944, 0.6443], ["Sc", 0.2144, 0.4396, 0.7281], ["Ho", 0.8241, 0.1981, 0.5757], ["O", 0.9867, 0.4358, 0.5898], ["Sc", 0.4054, 0.8219, 0.7118], ["Sc", 0.8613, 0.3362, 0.3177], ["O", 0.1573, 0.111, 0.3034], ["Sc", 0.9402, 0.4873, 0.5134], ["O", 0.044, 0.3922, 0.4773], ["O", 0.8273, 0.5893, 0.5355], ["Sc", 0.9024, 0.5986, 0.8289], ["N", 0.4082, 0.7663, 0.8927], ["Sc", 0.6836, 0.4076, 0.581], ["Sc", 0.6102, 0.4123, 0.3839], ["Ho", 0.0266, 0.052, 0.5236], ["O", 0.7248, 0.2723, 0.6289], ["Sc", 0.5142, 0.6386, 0.7793], ["N", 0.217, 0.6333, 0.5393], ["O", 0.3155, 0.4459, 0.5012], ["O", 0.0741, 0.5851, 0.8379], ["N", 0.7911, 0.6117, 0.3767], ["O", 0.0725, 0.8669, 0.3803], ["Sc", 0.3596, 0.278, 0.5703], ["Sc", 0.6816, 0.9216, 0.4902], ["Ho", 0.8668, 0.828, 0.7442], ["Sc", 0.7614, 0.5901, 0.2874], ["N", 0.7444, 0.3019, 0.5116], ["O", 0.3806, 0.6565, 0.2733], ["Sc", 0.4689, 0.5492, 0.2539], ["N", 0.6937, 0.2847, 0.3714], ["Sc", 0.6622, 0.708, 0.3824], ["O", 0.3282, 0.9278, 0.464], ["O", 0.288, 0.4014, 0.6127], ["O", 0.2161, 0.7955, 0.6887], ["O", 0.5382, 0.4715, 0.5662], ["O", 0.9571, 0.737, 0.2859], ["N", 0.6522, 0.0973, 0.827], ["O", 0.8355, 0.8851, 0.3666], ["Sc", 0.3478, 0.2501, 0.7347], ["Sc", 0.1326, 0.6568, 0.7594], ["O", 0.6812, 0.7116, 0.2584], ["O", 0.7118, 0.7534, 0.6724], ["O", 0.0768, 0.7531, 0.5927], ["O", 0.8756, 0.1901, 0.3736], ["Sc", 0.0314, 0.2457, 0.4263], ["Sc", 0.415, 0.78, 0.5637], ["O", 0.3347, 0.0836, 0.6921], ["Ho", 0.0374, 0.1058, 0.6536], ["O", 0.3253, 0.8787, 0.7827], ["Sc", 0.9921, 0.9177, 0.3155], ["O", 0.1827, 0.0965, 0.59], ["O", 0.4606, 0.5538, 0.8544], ["O", 0.7108, 0.4303, 0.8579], ["O", 0.7913, 0.429, 0.2591], ["O", 0.862, 0.096, 0.4813], ["O", 0.6308, 0.9844, 0.5604], ["Sc", 0.1961, 0.9407, 0.7517], ["Sc", 0.4246, 0.8517, 0.4173], ["O", 0.525, 0.5064, 0.4301], ["O", 0.0265, 0.6468, 0.4558], ["O", 0.0218, 0.7684, 0.7797], ["O", 0.3979, 0.9369, 0.3471], ["O", 0.5642, 0.7256, 0.5711], ["O", 0.596, 0.0251, 0.4502], ["N", 0.7651, 0.5227, 0.6543], ["O", 0.8917, 0.0235, 0.7684], ["O", 0.2136, 0.3942, 0.3931], ["O", 0.279, 0.667, 0.3885], ["Sc", 0.151, 0.6365, 0.6294], ["Sc", 0.4801, 0.906, 0.8304], ["O", 0.5812, 0.8359, 0.3612], ["Sc", 0.2052, 0.9457, 0.6309], ["N", 0.8465, 0.7086, 0.8912], ["Ho", 0.8784, 0.7285, 0.6148], ["O", 0.9037, 0.0208, 0.2703], ["Sc", 0.0846, 0.1714, 0.7906], ["Sc", 0.1555, 0.411, 0.5618], ["Sc", 0.3573, 0.2682, 0.3035], ["O", 0.2236, 0.1088, 0.7933], ["Sc", 0.0009, 0.6697, 0.3635], ["N", 0.4503, 0.476, 0.723], ["Ho", 0.4884, 0.0952, 0.5221], ["N", 0.4067, 0.2273, 0.3793], ["N", 0.7015, 0.6424, 0.7907], ["O", 0.4563, 0.1852, 0.2621], ["O", 0.5544, 0.9953, 0.6858], ["Sc", 0.5538, 0.1673, 0.6751], ["O", 0.3721, 0.2035, 0.4959], ["Sc", 0.7781, 0.0088, 0.3307], ["Sc", 0.529, 0.5968, 0.5045], ["O", 0.1368, 0.1561, 0.4461], ["Sc", 0.3377, 0.3301, 0.4372], ["Sc", 0.8675, 0.4115, 0.6853], ["Sc", 0.5255, 0.134, 0.3325], ["Sc", 0.474, 0.8495, 0.2991], ["Sc", 0.7273, 0.0474, 0.7407], ["O", 0.8235, 0.0655, 0.6568], ["O", 0.2792, 0.3785, 0.2641], ["Sc", 0.6401, 0.5581, 0.8665], ["O", 0.015, 0.3231, 0.2781], ["Ho", 0.2509, 0.5557, 0.8569], ["O", 0.0739, 0.8997, 0.4941], ["O", 0.5635, 0.8441, 0.7673], ["Sc", 0.7518, 0.2105, 0.4381], ["Sc", 0.1731, 0.7931, 0.516], ["Sc", 0.242, 0.5593, 0.4575], ["O", 0.5533, 0.289, 0.7431], ["O", 0.3441, 0.918, 0.5727], ["O", 0.8525, 0.8954, 0.5697], ["O", 0.4908, 0.22, 0.5974], ["N", 0.0807, 0.5094, 0.6993], ["O", 0.4589, 0.7424, 0.4786], ["O", 0.026, 0.2134, 0.5746], ["N", 0.6358, 0.0462, 0.284], ["Sc", 0.6922, 0.2899, 0.7986], ["Ho", 0.1984, 0.5018, 0.3206], ["Sc", 0.075, 0.1997, 0.2576], ["Ho", 0.2342, 0.0306, 0.4227], ["O", 0.7591, 0.2331, 0.7304], ["O", 0.0149, 0.5094, 0.3416], ["O", 0.3085, 0.6295, 0.771], ["Ho", 0.8857, 0.7277, 0.464], ["O", 0.8321, 0.4788, 0.7608], ["N", 0.1642, 0.2428, 0.7165], ["Sc", 0.7091, 0.889, 0.619], ["O", 0.7042, 0.7569, 0.4646], ["N", 0.5477, 0.4707, 0.3071], ["O", 0.1546, 0.3644, 0.8103], ["Ho", 0.4834, 0.5678, 0.6372], ["H", 0.5312, 0.2433, 0.2385], ["H", 0.7378, 0.8004, 0.2426], ["H", 0.6717, 0.0832, 0.2453], ["H", 0.8607, 0.4648, 0.2307], ["H", 0.8956, 0.7139, 0.927], ["H", 0.7114, 0.1042, 0.8603], ["H", 0.8819, 0.8063, 0.8799], ["H", 0.4823, 0.7468, 0.9056]]}, "definitions": "The barrier for holes is the channel's valence edge less the insulator's, and that for electrons is the insulator's conduction edge less the channel's. By our own rule, the glass's valence edge passes over one filled level for every 20 anions, which in oxides usually puts it 0.2 to 0.7 eV under the highest, and with nitrogen can put it further. Its conduction edge passes over up to as many empty levels that are spread over fewer than ten atoms.", "run_times": ["r²SCAN and HSE06 on the channel in our DFT code, 2 runs (3 to 12 atoms): 24 to 45 s each on 16 vCPUs (AMD EPYC, Intel Xeon).", "melt, quench and vibrations of the glass with PET-MAD, 6 runs (106 atoms): 2,029 to 2,406 s each on 4 vCPUs (AMD EPYC).", "r²SCAN relaxation of the glass in our DFT code, 6 runs (106 atoms): 216 to 1,196 s each on 16 vCPUs (AMD EPYC, Intel Xeon).", "levels of the glass in our DFT code, once with HSE06 and twice with dielectric-dependent PBE0, 6 runs (106 atoms): 260 to 444 s each on 16 vCPUs (AMD EPYC).", "melt and quench of the film with PET-MAD, 16 runs (139 atoms): 805 to 3,148 s each on 4 vCPUs (AMD EPYC, Intel Xeon).", "relaxation of the sheet on the film with PET-MAD and D3, 16 runs (175 atoms): 411 to 931 s each on 4 vCPUs (AMD EPYC).", "r²SCAN+rVV10 relaxation of the stack in our DFT code, 16 runs (175 atoms): 119 to 485 s each on 16 vCPUs (AMD EPYC, Intel Xeon)."]}